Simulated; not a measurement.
{"formula": "GaSe", "space_group": "R3m", "property": "point defect", "of": {"defect": "F on Se's site", "site": ["Se", "3a", 0, 0, 0.2853]}, "method": {"name": "DD-RSH-CAM supercell at one k-point, with the atoms relaxed from where r²SCAN+rVV10 left them after a search in PBEsol, and corrected for its size, with r²SCAN+rVV10's changes of energy in a larger supercell of 128 atoms", "program": "VASP 6.6.1, with our DFT code for the band gap and the permittivities, and pydefect 0.10.1 for the correction", "known_error": "Seventeen donors' levels were 0.19 eV from measured ones on average, but the six deeper than 0.1 eV were 0.4 off and the worst 1.7; those tests had no larger supercell and no relaxation in the hybrid."}, "notes": ["Only the nearest neighbours are listed, so longer bonds may be left out. An element's sites are numbered in the order in which the structure lists them.", "The remaining notes are on the crystal's structure and ground state.", "The gap in r²SCAN+rVV10 is typically 20 to 30% too narrow, by our tests."], "caution": "Some of these results are doubtful; see the notes after them.", "structure": {"cell": {"a": 3.755, "c": 24.09}, "sites": [["Ga", "3a", 0, 0, 0], ["Ga", "3a", 0, 0, 0.1009], ["Se", "3a", 0, 0, 0.2853], ["Se", "3a", 0, 0, 0.4823]], "relaxed_in": "r²SCAN+rVV10", "starting_structure": "a calculated one from the Materials Project"}, "values": {"host_band_gap_eV": 2.15, "stable_charges": [1, 0, -1], "transition_levels": [{"charges": "+1/0", "above_valence_band_eV": 0.99, "below_conduction_band_eV": 1.16}, {"charges": "0/-1", "above_valence_band_eV": 1.15, "below_conduction_band_eV": 1.0}]}, "ground_state": {"method": "r²SCAN+rVV10", "program": "our DFT code", "energy_above_hull_meV_per_atom": 0, "magnetic_order": "none"}, "notes_on_the_results": {"notes": ["Charges from +1 to −3 were calculated, in a supercell of 48 atoms whose images lie 11.2 Å apart. There, at one mean-value k-point, away from Γ, VASP relaxed 30 defect structures with PBEsol, and then, with r²SCAN+rVV10, the best at each charge that the defect held. A relaxation stops, often at its first step in the second functional, once it is predicted to gain under 4 meV more in the first or 8 meV in the second, and that gain is counted. One that runs out of steps may have up to 50 meV left. The size correction (after Kumagai and Oba) uses a static permittivity of 6.1 to 10.4 by axis. Each of two sites of Se had its own search through the charges. The numbers here are for the site Se1, on which the defect costs least in r²SCAN+rVV10, to within 0.05 eV, at a charge of −1.", "VASP then relaxed the perfect cell and five of the defect's structures in DD-RSH-CAM, on the same lattice but without dispersion forces. The perfect cell's atoms moved by up to 0.02 Å, which gained 0.07 eV, and the defect's structures were given the same moves beforehand. The valence-band top is the perfect cell's highest level, moved by r²SCAN's step from its k-point to the true top. The gap of 2.15 eV is DD-RSH-CAM's by our DFT code on r²SCAN's structure, less the 0.02 eV by which relaxing narrowed it at the cell's k-point. DD-RSH-CAM's share of exact exchange falls from 100% at short range to 15% at long range, which is the inverse of the crystal's electronic permittivity, and is half way between at 0.4 Å.", "With r²SCAN+rVV10, VASP also relaxed the states that are stable or nearly so in a larger supercell, of 128 atoms whose images lie 15.0 Å apart, and corrected them likewise. That changed their energies by +0.04 eV at +1, −0.01 eV at 0, 0.00 eV at −1, +0.08 eV at −2 and +0.39 eV at −3. DD-RSH-CAM wasn't run in that cell, and its energies at those charges are given the same changes.", "As the Fermi level rises through the gap, the defect's charge goes from +1 to 0, then −1. (+1/0) lies 0.99 eV above the valence-band top and 1.16 eV below the conduction-band bottom. (0/−1) lies 1.15 eV above the valence-band top and 1.00 eV below the conduction-band bottom.", "Counting from the valence-band top, the study from r²SCAN+rVV10's energies, in HSE06's gap of 1.8 eV, has (+1/0) at 0.74 eV; (0/−1) at 0.81 eV. That puts (+1/0) 1.11 eV and (0/−1) 1.03 eV below HSE06's conduction-band bottom.", "At a charge of +1, it has 3 Ga at 2.16 to 2.24 Å, where Se had 3 Ga at 2.45 Å, and lies 0.8 Å off the site. At a charge of 0, with one unpaired electron and 43% of the atoms' spin on one Ga, it has 2 Ga at 1.98 Å, where Se had 3 Ga at 2.45 Å, and lies 0.9 Å off the site. At a charge of −1, it has 2 Ga at 1.88 to 2.10 Å, where Se had 3 Ga at 2.45 Å, and lies 1.0 Å off the site.", "At a charge of −3 it can rearrange, but the best such structure that was found misses being stable by 0.35 eV where it comes nearest: it has 1 Ga at 1.81 Å, where Se had 3 Ga at 2.45 Å, and lies 1.4 Å off the site, and one Ga atom has moved 1.6 Å towards the defect's site.", "The defect's own relaxation in DD-RSH-CAM gained 0.00 eV at +1, 0.03 eV at 0, 0.02 eV at −1, 0.03 eV at −2 and 0.02 eV at −3.", "At a charge of −1 the defect can capture a hole from the valence-band top, which frees 1.15 eV. Its luminescence isn't settled, since a carrier has a wide orbital, which in so small a cell gains too much by exchange with itself, so these numbers are only for information. The atoms then move, by 9.1 amu^½ Å in mass-weighted distance, and give 0.60 eV to phonons, so the emission peaks at 0.55 eV. Of that relaxation, 0.05 eV is the correction for the cell's size, mostly for the ions' polarisation beyond it. The motion and its forces are only those within the cell. By the forces that set off that motion, the phonons' mean energy is 16 meV, and so the Huang–Rhys factor is 36. That makes the band 0.23 eV wide at half its height in the cold, and 0.42 eV at 300 K. The two states' parabolas cross 0.13 eV up, which is the classical barrier to capture without light. Any error in DD-RSH-CAM's gap passes into these energies.", "The levels on the other site are only for information, and are from r²SCAN+rVV10's energies in the first supercell, counted from HSE06's valence-band top. On Se2 it costs 0.05 eV less in mid-gap, and has (+1/−1) at 0.77 eV.", "The charge 0 is stable by only 0.08 eV, which is within this method's error, so it may not be stable at all."]}, "run_times": {"this_property": ["Our DFT code, r²SCAN DFPT permittivity and Born charges with their ground state (4 atoms, 256 k-points, 864-point k-mesh for the density and further k-points of its own for the field's response): 65 s on 4 vCPUs (AMD EPYC 9R14).", "Our DFT code, RPA@r²SCAN dielectric matrix at one q-point with its ground state (4 atoms, 4 k-points, 880 empty bands, 150 eV screening cutoff): 8 s on 4 vCPUs (AMD EPYC).", "Our DFT code, DD-RSH-CAM single point (4 atoms, 196 k-points): 30 s on 16 vCPUs (AMD EPYC).", "Our DFT code, DD-RSH-CAM's screened stand-in single point with band energies (4 atoms, 196 k-points, bands at 3 k-points): 50 s on 16 vCPUs (AMD EPYC).", "Our DFT code, r²SCAN single point, 2 runs (4 atoms): 5 s (100 k-points) and 12 s (400 k-points) on 4 vCPUs.", "Our DFT code, r²SCAN single point with band energies, 4 runs (4 atoms): from 7 s (100 k-points, bands at 25 k-points) to 11 s (100 k-points, bands at 80 k-points) on 4 vCPUs, summing to 36 s.", "Our DFT code, HSE06 single point with band energies (4 atoms, 196 k-points, bands at 2 k-points): 23 s on 16 vCPUs (AMD EPYC).", "Our DFT code, r²SCAN DFPT Γ-point phonons, permittivity and Born charges with their ground state (4 atoms, 256 k-points, 864-point k-mesh for the density and further k-points of its own for the field's response): 31 s on 16 vCPUs (AMD EPYC).", "pydefect, finite-size charge corrections, 41 runs: 2 to 3 s each on 4 vCPUs, summing to 90 s.", "Its runs, timed or not, include those on the perfect crystal, and the semilocal search for the defect's structures."]}}